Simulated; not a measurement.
{"formula": "Ba2FeSbS5", "space_group": "Pnma", "property": "orbital make-up of the electronic states", "method": {"name": "r²SCAN+rVV10, with Löwdin's projections of the states", "program": "our DFT code", "known_error": "In our tests on 61 crystals, our DFT code and VASP agreed within 0.05 eV on a centre and 1 point on a share nine times in ten, but another choice of orbitals often changes a share by 10 to 60% of itself, and typically moves a centre by 0.1 eV, or by 0.3 for an early metal's d and 0.7 for a metal's p."}, "notes": ["Our DFT code projects the states on free atoms' orbitals, made orthogonal by Löwdin's method, and our own script averages over energy, so counts and shares are approximate.", "A shell's centre is the mean energy of the middle 80% of its filled states, over all its element's atoms, and its marks are the means around their 10% and 90% points. Its count includes its share of the bonds, so a formally empty shell has one too.", "Energies are from the valence-band top, and states are counted down to −12 eV, or −17 for Ba 5p, Sb 5s, Sb 5p and S 3p. A shell may have gaps between its marks, so its centre is a mean and needn't be a level. Weight in a distant band can pull a mark far out, and the centre too.", "The shares of the highest filled and the lowest empty state are means over any states that are degenerate with them. Those within 0.3 eV can differ, since a flatter band nearby can outweigh that state.", "The rest of the states lies in shells that aren't named, such as most elements' outer s, or in no orbital, as between the atoms. Most metals' empty p shells aren't projected on, so their neighbours' counts and shares take in part of that weight.", "The empty d shell of Ba is projected on for the shares, and not for the counts.", "The d shell of Ba is wide enough to take in part of the neighbours' states, so its weight in the filled states can be too high.", "These states are calculated without spin–orbit coupling, which would split Ba 5p and Sb 5p.", "The remaining notes are on the crystal's structure and ground state.", "Without a U, the gap in r²SCAN+rVV10 of a compound with moments on an open d shell can be several times too narrow.", "r²SCAN+rVV10 can choose the wrong magnetic order, or give one to a crystal that really has none."], "values": {"filled_shells": {"Ba 5p": {"electrons_per_atom": 6.0, "centre_eV": -12.3, "lower_mark_eV": -13.0, "upper_mark_eV": -11.4}, "Fe 3d": {"electrons_per_atom": 6.2, "centre_eV": -3.72, "lower_mark_eV": -4.8, "upper_mark_eV": -1.1}, "Sb 5s": {"electrons_per_atom": 1.8, "centre_eV": -8.18, "lower_mark_eV": -13.7, "upper_mark_eV": -1.2}, "Sb 5p": {"electrons_per_atom": 2.4, "centre_eV": null, "lower_mark_eV": null, "upper_mark_eV": -1.3}, "S 3p": {"electrons_per_atom": 5.0, "centre_eV": -2.21, "lower_mark_eV": -4.6, "upper_mark_eV": -0.7}}, "shares_within_0.3_eV_of_the_valence_band_top_percent": {"S 3p": 71, "Fe 3d": 14, "Sb 5s": 5, "Sb 5p": 4, "Ba 5d": 2, "the rest": 3}, "shares_within_0.3_eV_of_the_conduction_band_bottom_percent": {"Fe 3d": 70, "S 3p": 18, "Sb 5p": 4, "Ba 5d": 4, "the rest": 5}, "shares_of_the_highest_filled_state_percent": {"S 3p": 74, "Fe 3d": 13, "Sb 5s": 4, "Sb 5p": 4, "Ba 5d": 1, "the rest": 3}, "shares_of_the_lowest_empty_state_percent": {"Fe 3d": 72, "S 3p": 14, "Ba 5d": 4, "Sb 5p": 3, "the rest": 7}}, "structure": {"cell": {"a": 12.097, "b": 8.847, "c": 8.906}, "sites": [["Ba", "8d", 0.1768, 0.0075, 0.12], ["Fe", "4c", 0.4051, 0.25, 0.3282], ["Sb", "4c", 0.4781, 0.25, 0.9792], ["S", "4c", 0.0063, 0.25, 0.9665], ["S", "4c", 0.2256, 0.25, 0.3841], ["S", "4c", 0.2893, 0.25, 0.8815], ["S", "8d", 0.0543, 0.5489, 0.678]], "relaxed_in": "r²SCAN+rVV10", "starting_structure": "a measured one from the Crystallography Open Database"}, "ground_state": {"method": "r²SCAN+rVV10", "program": "our DFT code", "energy_above_hull_meV_per_atom": 0, "magnetic_order": "antiferromagnetic"}, "notes_on_the_results": {"notes": ["Part of Sb 5p lies far down, among the s bands, which pull its lower mark down to −12.5 eV, and can pull its centre too, which comes out at −4.50 eV, so neither is given as a value.", "The highest energy at which Ba 5p holds most of the states is −12.01 eV, with no empty range between that and the next filled states."]}, "run_times": {"this_property": ["Our DFT code, r²SCAN+rVV10 single point with density of states, 2 runs (72 atoms, 3×3×3 k-mesh, 112-point k-mesh for the density of states, spin-polarised): 32 to 38 min each on 16 vCPUs (AMD EPYC).", "Of these, the runs added for the analysis of the shells (methods run: r²SCAN+rVV10) used 8.6 vCPU-hours.", "Of these, the runs added for the analysis of the band edges (methods run: r²SCAN+rVV10) used 10 vCPU-hours.", "A calculation may also rest on runs that weren't added for it."]}}